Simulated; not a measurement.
{"formula": "CaCu2Si2", "space_group": "I4/mmm", "property": "surface energy and work function", "of": {"face": "(1 0 3)", "termination": "Cu, with Si at 0.28 Å beneath it as cut"}, "method": {"name": "r²SCAN on a slab", "program": "dft", "known_error": "In our r²SCAN tests, work functions were 0.2 eV too low on average and up to 0.7 (37 faces of 16 crystals), and five elements' mean surface energies within 21% of measurement; compounds' are untested."}, "notes": ["The surface stress is rough: in our test on one face of a metal, it went from 0.8 to 1.9 N/m with the mesh and the thickness.", "The slab is bare and stoichiometric. A learned potential (PET-OMat) chose its cut and starting positions, from which r²SCAN relaxed it. A reconstruction may have been missed, and no other thickness was tried."], "structure": {"cell": {"a": 4.035, "c": 9.855}, "sites": [["Ca", "2a", 0, 0, 0], ["Cu", "4d", 0, 0.5, 0.25], ["Si", "4e", 0, 0, 0.3798]], "relaxed_in": "r²SCAN", "starting_structure": "a measured one from the Crystallography Open Database", "slab": {"atoms": 30, "thickness_A": 15.3, "surface_cell": {"a": 4.04, "b": 8.06, "gamma": 104.5}}}, "values": {"surface_energy_J_per_m2": 1.2, "work_function_eV": 3.9, "tensile_surface_stress_averaged_over_directions_N_per_m": -0.9, "outer_atoms_move_out_from_slab_middle_A": {"Cu": -0.35}}, "ground_state": {"method": "r²SCAN", "program": "dft", "energy_above_hull_meV_per_atom": 0, "magnetic_order": "none"}, "notes_on_the_results": {"notes": ["The cut breaks 19.0 Ca–Cu (3.18 Å), 12.7 Ca–Si (3.09 Å), 6.3 Cu–Cu (2.85 Å), 6.3 Cu–Si (2.39 Å) and 3.2 Si–Si (2.37 Å) bonds per nm², for the two new faces together."]}, "run_times": {"this_property": ["The learned potential PET-OMat, first guess at the structure, which DFT may not use (5 atoms): 9 s on 4 vCPUs (AMD EPYC).", "The learned potential PET-OMat, screening and relaxations of candidate slabs, 4 runs (at most 112 atoms): from 21 s (1 face) to 2.5 min (13 faces) on 16 vCPUs, summing to 4.1 min.", "r²SCAN relaxation in a fixed cell, 5 runs (cell with vacuum): from 18 s (15 atoms, 81 k-points, 4 steps) to 72 s (40 atoms, 35 k-points, 5 steps) on 16 vCPUs (AMD EPYC), summing to 3.6 min.", "r²SCAN single point, 6 runs: from 19 s (10 atoms, 1,372 k-points) to 71 s (40 atoms, 70 k-points, cell with vacuum) on 16 vCPUs (AMD EPYC), summing to 4.4 min.", "r²SCAN single point, 4 runs: from 19 s (5 atoms, 14×14×14 k-mesh) to 65 s (5 atoms, 2,548 k-points) on 4 vCPUs (AMD EPYC), summing to 2.7 min.", "Together these used 3.4 vCPU-hours.", "These runs were for 5 cuts of its faces together."]}}